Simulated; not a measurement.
{"subject": "A step of wet etching: the Si–N bond of Si(NH₂)₂(OH)–N(SiH₃)₂, attacked in water by F⁻, with 3 further water molecules", "context": "The cluster is a free molecule that stands for one site of silicon nitride, with no lattice to hold it. The etchant is met in ammonium fluoride and buffered HF. Clusters and etchants are crossed systematically, so this needn't be a workable etch, and one step's rate isn't a film's etch rate.", "cluster_smiles": "N[Si:1](N)(O)[N:2]([SiH3])[SiH3]", "etchant_smiles": "[F-:3]", "numbered_atoms": "1 is the centre, 2 leaves it, and 3 or an atom like it attacks. Protons on N, O, S and halogens are free to move, so the names are of the starting forms.", "total_charge": -1, "method": {"search": "A learned potential (OrbMol-v2), with a correction for the solvent that we fitted to DFT, searched at random for the complexes, intermediates and saddles, with protons passing directly or by way of the other molecules. It kept only paths on which the named etchant breaks the named bond, though a water may bind the centre too, and which leave the cluster's other bonds whole. So an attack by another of the molecules, on another bond or on a capping group may be faster. Most of that search ran on a quicker network that we taught to copy the potential, which then refined the lowest. All structures are closed shells, so no path by way of radicals, or of the solid's own electrons and holes, was searched.", "structures_and_vibrations": "B3LYP-D4 in PySCF, in a C-PCM continuum of water with SMD's radii (but at least 2 Å for metals), then converged the lowest candidates, followed each saddle downhill to both its ends by relaxations in short steps, and gave the vibrations, by differences of its forces. Its basis is def2-SVP on H to F, and def2-TZVP on heavier atoms without the main groups' f functions, with diffuse functions on N, chalcogens and halogens. Every structure, vibration and energy here is from DFT or beyond. ", "energies": "Final energies are single points by PySCF, in the def2-TZVPD basis with density fitting, in SMD's continuum of water at 25 °C, with SMD18's radii for Br and I and at least 2 Å for each metal. Elements past Kr have def2's scalar-relativistic core potentials, and there is no other relativity, no spin–orbit coupling and no counterpoise correction. The second continuum is C-PCM, with 1.2 times the van der Waals radii (1.32 Å for H, and at least 2.4 Å for metals) and no surface tensions. The values in a vacuum are on the same structures. There most ions with two or more negative charges don't bind their last electrons, which only the basis holds in. CCSD(T) is a composite estimate of its basis limit in a vacuum, with ωB97M-V's solvation energy added: Hartree–Fock in quadruple zeta, MP2's correlation extrapolated from triple and quadruple zeta (both by PySCF), and Psi4's DLPNO-CCSD(T) less its local MP2 in triple zeta, with its normal cut-offs, but for a tight one on pairs and looser ones on triples. The bases are jun-cc-pV(n+d)Z for H, B to F and Al to Cl, cc-pwCVnZ for the d block, and aug-cc-pwCVnZ less its highest diffuse shell for the heavier p block, with core potentials from Cu on. The d block's outer cores and the heavier p block's d shells are correlated, and other cores are frozen. On 14 small reactions of ours, the local approximation was 0.014 eV (0.6% of their mean size) from canonical CCSD(T) on average, and at most 0.04 eV (3%), and bound every complex a little too weakly.", "charges_and_bond_orders": "Charges, Wiberg's bond orders (both in intrinsic atomic orbitals) and frontier levels are ωB97M-V's in SMD. Atoms are numbered by their lines in that point's own structure, and angles are in degrees.", "free_energies": "A free energy adds to each method's energy the zero-point and thermal terms of a rigid rotor and harmonic oscillator, with Grimme's free-rotor entropy for soft modes, at 1 mol/L. Each state is the lowest arrangement that was found for it, with no symmetry number or entropy of conformers, so values are for one bond. Changes of conformer and of hydrogen bonds, the moves of protons away from an intermediate's centre or within the reactants' and products' complexes, and a metal's uptake of water are all taken to be fast.", "barriers_and_rates": "The barrier is the largest rise in free energy along the path, from the separate reactants, their complex, or any intermediate that is reached before that rise's top. B3LYP-D4, with estimated thermal terms, judges which minima off the path are so reached. But where such a minimum seemed deep enough to raise the barrier, and its way in lay within about 30 kJ/mol of that top, ωB97M-V at 25 °C settles it for all methods. Every method's barrier is along the path that is lowest by ωB97M-V, which needn't be its own lowest. Rates are Eyring's, with no tunnelling or recrossing. The continuum is that of pure water at 25 °C at every temperature, which is a rough stand-in for a hot or concentrated bath, and its own entropy is counted in the energy. Bringing molecules together costs a gas's entropy here, so a barrier from the separate reactants probably grows too fast with temperature, by roughly 15 kJ/mol in 100 K, and these rates give no reliable activation energy."}, "known_errors": "These calculations missed their check against measurements, in every method. On 31 measured rates of molecules in water, ωB97M-V's barriers are 13 kJ/mol (17%) off on average, which is over a hundredfold in rate. It orders 49 of 53 clearly different pairs of molecules' rates rightly, but its differences are about as far off as the measured ones are large. Against 19 etch rates of Si, Ge and their compounds, each taken as one site's barrier, it's 27 kJ/mol (30%) off, and orders only 16 of 21 clear pairs rightly, so it doesn't predict selectivities. Its 22 activation energies are 30 kJ/mol (51%) too low on average. No molecule tested an oxidation, fluoride's attack on Si, or any bond of Si or Ge but Si–O, and nothing tested HfO₂, ZrO₂, a low-k film or any III–V compound but AlN. For Si–N bonds, ωB97M-V's barriers are 38 kJ/mol (40%) too low on average against six etch rates of silicon nitride, and they wrongly make it faster than silica in dilute HF. In our own tests, three new searches in place of the one, with an earlier and less thorough way of following them up, moved 102 barriers by 4 kJ/mol (6%) on average, 13 of them by over 10, and by at most 26. Converging and vibrating the structures again in a triple-zeta basis on every atom moved 21 smaller cases' barriers by 1.2 kJ/mol (1.4%) on average, and by at most 4. The forces leave out the grid's response. Adding it, on a finer grid, moved 34 structures' free energies by 0.3 kJ/mol on average (0.4% of a typical barrier), and by at most 3.", "separate_reactants": {"about": "The zero of every level is the cluster alone at 1 mol/L, and the etchant together with its waters at 1 mol/L, each in the continuum.", "cluster": {"centre": "Si2", "centre's_charge": 1.79, "centre's_neighbours": [{"atoms": "Si2–N5", "group": "N(Si)(Si), which leaves", "length_ang": 1.739, "bond_order": 0.7, "charge": -1.34, "hydrogen_bonds_accepted": 0}, {"atoms": "Si2–N1", "group": "NH₂", "length_ang": 1.707, "bond_order": 0.82, "charge": -1.05, "hydrogen_bonds_accepted": 0, "angle_from_the_leaving_atom": 119}, {"atoms": "Si2–N3", "group": "NH₂", "length_ang": 1.704, "bond_order": 0.83, "charge": -1.05, "hydrogen_bonds_accepted": 0, "angle_from_the_leaving_atom": 107}, {"atoms": "Si2–O4", "group": "OH", "length_ang": 1.661, "bond_order": 0.71, "charge": -0.91, "hydrogen_bonds_accepted": 0, "angle_from_the_leaving_atom": 101}], "highest_filled_eV": -9.498, "lowest_empty_eV": 0.801}, "etchant_with_its_waters": {"molecules": "F⁻ + 3 H₂O", "highest_filled_eV": -11.043, "imaginary_modes_counted_as_real_per_cm": ["44i"]}}, "mechanism": "associative: the centre takes a new group, and the bond breaks afterwards", "lowest_path_found": [{"point": "the reactants' complex", "molecules": "Si₃H₁₁N₃O + F⁻ + 3 H₂O", "free_energy_at_25_C_kJ_per_mol": {"ωB97M-V": 16.5, "PBE0-D3(BJ)": 11.0, "r²SCAN-D4": 7.8, "LC-ωPBE-D3(BJ)": 18.7, "ωB97M-V in C-PCM": 19.4}, "energy_without_thermal_terms_by_ωB97M-V_kJ_per_mol": -52.7, "centre": "Si2", "centre's_charge": 1.79, "centre's_neighbours": [{"atoms": "Si2–N5", "group": "N(Si)(Si), which leaves", "length_ang": 1.736, "bond_order": 0.72, "charge": -1.34, "hydrogen_bonds_accepted": 0}, {"atoms": "Si2–N1", "group": "NH₂", "length_ang": 1.724, "bond_order": 0.78, "charge": -1.03, "hydrogen_bonds_accepted": 1, "angle_from_the_leaving_atom": 111}, {"atoms": "Si2–N3", "group": "NH₂", "length_ang": 1.726, "bond_order": 0.77, "charge": -1.02, "hydrogen_bonds_accepted": 1, "angle_from_the_leaving_atom": 117}, {"atoms": "Si2–O4", "group": "OH", "length_ang": 1.638, "bond_order": 0.77, "charge": -0.93, "hydrogen_bonds_accepted": 0, "angle_from_the_leaving_atom": 102}], "imaginary_modes_counted_as_real_per_cm": ["10i"]}, {"point": "saddle 1", "what": "Between the two ends of its descents, Si2–F8 forms.", "unstable_mode_per_cm": "132i", "that_mode_mostly_changes": ["Si2–F8"], "free_energy_at_25_C_kJ_per_mol": {"ωB97M-V": 46.4, "PBE0-D3(BJ)": 51.6, "r²SCAN-D4": 42.9, "LC-ωPBE-D3(BJ)": 53.8, "ωB97M-V in C-PCM": 49.7}, "energy_without_thermal_terms_by_ωB97M-V_kJ_per_mol": -26.7, "centre": "Si2", "centre's_charge": 1.76, "centre's_neighbours": [{"atoms": "Si2–N5", "group": "N(Si)(Si), which leaves", "length_ang": 1.789, "bond_order": 0.64, "charge": -1.33, "hydrogen_bonds_accepted": 0}, {"atoms": "Si2–N1", "group": "NH₂", "length_ang": 1.747, "bond_order": 0.74, "charge": -1.0, "hydrogen_bonds_accepted": 1, "angle_from_the_leaving_atom": 100}, {"atoms": "Si2–N3", "group": "NH₂", "length_ang": 1.719, "bond_order": 0.81, "charge": -1.03, "hydrogen_bonds_accepted": 0, "angle_from_the_leaving_atom": 99}, {"atoms": "Si2–O4", "group": "OH", "length_ang": 1.673, "bond_order": 0.7, "charge": -0.9, "hydrogen_bonds_accepted": 0, "angle_from_the_leaving_atom": 97}, {"atoms": "Si2–F8", "group": "F", "length_ang": 2.215, "bond_order": 0.21, "charge": -0.67, "hydrogen_bonds_accepted": 2, "angle_from_the_leaving_atom": 178}]}, {"point": "intermediate 1", "what": "an adduct", "molecules": "Si₃H₁₁N₃OF⁻ + 3 H₂O", "free_energy_at_25_C_kJ_per_mol": {"ωB97M-V": 35.6, "PBE0-D3(BJ)": 37.1, "r²SCAN-D4": 27.8, "LC-ωPBE-D3(BJ)": 44.7, "ωB97M-V in C-PCM": 35.5}, "energy_without_thermal_terms_by_ωB97M-V_kJ_per_mol": -53.8, "centre": "Si2", "centre's_charge": 1.78, "centre's_neighbours": [{"atoms": "Si2–N5", "group": "N(Si)(Si), which leaves", "length_ang": 1.78, "bond_order": 0.66, "charge": -1.32, "hydrogen_bonds_accepted": 0}, {"atoms": "Si2–N1", "group": "NH₂", "length_ang": 1.763, "bond_order": 0.72, "charge": -0.99, "hydrogen_bonds_accepted": 1, "angle_from_the_leaving_atom": 119}, {"atoms": "Si2–N3", "group": "NH₂", "length_ang": 1.761, "bond_order": 0.74, "charge": -0.99, "hydrogen_bonds_accepted": 1, "angle_from_the_leaving_atom": 119}, {"atoms": "Si2–O4", "group": "OH", "length_ang": 1.759, "bond_order": 0.56, "charge": -0.94, "hydrogen_bonds_accepted": 0, "angle_from_the_leaving_atom": 95}, {"atoms": "Si2–F8", "group": "F", "length_ang": 1.817, "bond_order": 0.39, "charge": -0.63, "hydrogen_bonds_accepted": 1, "angle_from_the_leaving_atom": 88}]}, {"point": "saddle 2", "what": "Between the two ends of its descents, Si2–N5 breaks.", "unstable_mode_per_cm": "76i", "that_mode_mostly_changes": ["Si2–N5"], "free_energy_at_25_C_kJ_per_mol": {"ωB97M-V": 86.6, "PBE0-D3(BJ)": 84.8, "r²SCAN-D4": 74.4, "LC-ωPBE-D3(BJ)": 98.9, "ωB97M-V in C-PCM": 83.0}, "energy_without_thermal_terms_by_ωB97M-V_kJ_per_mol": 10.4, "centre": "Si2", "centre's_charge": 1.86, "centre's_neighbours": [{"atoms": "Si2–N5", "group": "N(Si)(Si), which leaves", "length_ang": 2.701, "bond_order": 0.14, "charge": -1.36, "hydrogen_bonds_accepted": 1}, {"atoms": "Si2–N1", "group": "NH₂", "length_ang": 1.73, "bond_order": 0.76, "charge": -1.0, "hydrogen_bonds_accepted": 1, "angle_from_the_leaving_atom": 80}, {"atoms": "Si2–N3", "group": "NH₂", "length_ang": 1.705, "bond_order": 0.83, "charge": -1.04, "hydrogen_bonds_accepted": 0, "angle_from_the_leaving_atom": 83}, {"atoms": "Si2–O4", "group": "OH", "length_ang": 1.65, "bond_order": 0.73, "charge": -0.9, "hydrogen_bonds_accepted": 1, "angle_from_the_leaving_atom": 82}, {"atoms": "Si2–F8", "group": "F", "length_ang": 1.654, "bond_order": 0.56, "charge": -0.62, "hydrogen_bonds_accepted": 0, "angle_from_the_leaving_atom": 177}]}, {"point": "the products' complex", "molecules": "SiH₄N₂OF⁻ + Si₂H₇N + 3 H₂O", "free_energy_at_25_C_kJ_per_mol": {"ωB97M-V": 10.5, "PBE0-D3(BJ)": 7.7, "r²SCAN-D4": -0.2, "LC-ωPBE-D3(BJ)": 18.1, "ωB97M-V in C-PCM": 15.7}, "energy_without_thermal_terms_by_ωB97M-V_kJ_per_mol": -56.0, "centre": "Si2", "centre's_charge": 1.84, "centre's_neighbours": [{"atoms": "Si2–N5", "group": "NH(Si)(Si), which leaves", "length_ang": 3.772, "bond_order": 0, "charge": -1.19, "hydrogen_bonds_accepted": 1}, {"atoms": "Si2–N1", "group": "NH₂", "length_ang": 1.716, "bond_order": 0.79, "charge": -1.06, "hydrogen_bonds_accepted": 0}, {"atoms": "Si2–N3", "group": "NH₂", "length_ang": 1.729, "bond_order": 0.75, "charge": -1.03, "hydrogen_bonds_accepted": 1}, {"atoms": "Si2–O4", "group": "O", "length_ang": 1.589, "bond_order": 0.94, "charge": -1.06, "hydrogen_bonds_accepted": 3}, {"atoms": "Si2–F8", "group": "F", "length_ang": 1.647, "bond_order": 0.57, "charge": -0.61, "hydrogen_bonds_accepted": 0}]}], "barrier": {"at_25_C_kJ_per_mol": {"ωB97M-V": 86.6, "PBE0-D3(BJ)": 84.8, "r²SCAN-D4": 74.4, "LC-ωPBE-D3(BJ)": 98.9, "ωB97M-V in C-PCM": 83.0}, "range_over_the_methods_kJ_per_mol": 24.5, "that_range_as_percent_of_ωB97M-V's_barrier": 28, "by_ωB97M-V_it_runs": "from the separate reactants to saddle 2", "its_parts_by_ωB97M-V_kJ_per_mol": {"energy_in_a_vacuum": -72.1, "the_continuum": 82.6, "zero_point_energy": 13.5, "thermal_enthalpy": -5.9, "minus_T_times_entropy": 68.7}, "the_same_rise_by_the_structures'_B3LYP-D4_kJ_per_mol": 100.1}, "rates": [{"celsius": 25, "barrier_by_ωB97M-V_kJ_per_mol": 86.6, "log10_of_the_rate_per_second_with_1_mol_per_L_of_etchant": {"ωB97M-V": -2.4, "PBE0-D3(BJ)": -2.1, "r²SCAN-D4": -0.2, "LC-ωPBE-D3(BJ)": -4.5, "ωB97M-V in C-PCM": -1.7}, "log10_of_the_dilute_rate_constant_from_the_separate_reactants_by_ωB97M-V_L_per_mol_s": -2.4}, {"celsius": 80, "barrier_by_ωB97M-V_kJ_per_mol": 98.8, "log10_of_the_rate_per_second_with_1_mol_per_L_of_etchant": {"ωB97M-V": -1.7, "PBE0-D3(BJ)": -1.5, "r²SCAN-D4": 0.1, "LC-ωPBE-D3(BJ)": -3.6, "ωB97M-V in C-PCM": -1.2}}], "net_reaction": {"about": "That bond's reaction with the neutral reagent, between separate molecules in the continuum with no explicit water, each at 1 mol/L but for water, which is pure. Against eight measured equilibria, ωB97M-V's net reactions are 28 kJ/mol (109%) too favourable for the four in which HF replaces a borate's OH, and 6 (47%) off on average for the rest. Against the NBS tables (Wagman et al., J. Phys. Chem. Ref. Data 11, Suppl. 2, 1982), ωB97M-V in SMD hydrates a lone HF 14 kJ/mol (43%) too weakly, and a water 4 kJ/mol (16%) too strongly, which by itself makes the side with HF too high.", "smiles": "F + N[Si](N)(O)N([SiH3])[SiH3] >> N[Si](N)(O)F + [SiH3]N[SiH3]", "free_energy_at_25_C_kJ_per_mol": {"ωB97M-V": -82.5, "PBE0-D3(BJ)": -77.9, "r²SCAN-D4": -87.3, "LC-ωPBE-D3(BJ)": -76.1, "CCSD(T)": -81.9, "ωB97M-V in C-PCM": -81.8}, "energy_without_thermal_terms_by_ωB97M-V_kJ_per_mol": -68.6}, "other_saddles_or_held_points": {"about": "These are the structures' own B3LYP-D4 energies, with no thermal terms, above the reactants' complex. None is on the paths above.", "list": [{"between": ["an adduct", "an adduct"], "is_a_saddle": true, "energy_kJ_per_mol": 35.5, "changing_bonds_ang": ["N–H 1.32", "O–H 1.19"]}, {"between": ["an adduct", "an adduct"], "is_a_saddle": true, "energy_kJ_per_mol": 38.2, "changing_bonds_ang": ["O–H 1.21", "O–H 1.21"]}, {"between": ["an adduct", "an adduct"], "is_a_saddle": true, "energy_kJ_per_mol": 55.8, "changing_bonds_ang": ["Si–F 2.56", "O–H 1.55", "O–H 1.03"]}, {"between": ["the reactants' complex", "an adduct"], "is_a_saddle": true, "energy_kJ_per_mol": 56.6, "changing_bonds_ang": ["Si–O 2.27"]}, {"between": ["an adduct", "an adduct"], "is_a_saddle": true, "energy_kJ_per_mol": 66.7, "changing_bonds_ang": ["Si–F 2.32"]}, {"between": ["an adduct", "an adduct"], "is_a_saddle": true, "energy_kJ_per_mol": 70.6, "changing_bonds_ang": ["O–H 1.20", "O–H 1.66", "O–H 1.22"]}, {"between": ["the products' complex", "an adduct"], "is_a_saddle": true, "energy_kJ_per_mol": 85.6, "changing_bonds_ang": ["Si–N 2.69"]}, {"between": ["the products' complex", "an adduct"], "is_a_saddle": true, "energy_kJ_per_mol": 90.9, "changing_bonds_ang": ["Si–N 2.64"]}, {"between": ["intermediate 1", "an adduct"], "is_a_saddle": true, "energy_kJ_per_mol": 91.9, "changing_bonds_ang": ["N–H 1.19", "O–H 1.36"]}, {"between": ["the products' complex", "an adduct"], "is_a_saddle": true, "energy_kJ_per_mol": 95.6, "changing_bonds_ang": ["Si–N 2.41"]}, {"between": ["the products' complex", "an adduct"], "is_a_saddle": true, "energy_kJ_per_mol": 98.3, "changing_bonds_ang": ["Si–N 2.58", "O–H 1.07", "O–H 1.42"]}]}, "starts_in_the_search": 8674, "series": ["Si–N(SiH₃)₂, with NH₂ or OH on the centre, in which what changes is the number of OH groups on the centre", "Si(NH₂)₂(OH)–N(SiH₃)₂ with each etchant"], "structures_ang": {"the separate cluster": ["N 1.987 1.061 -0.650", "Si 0.442 0.920 0.064", "N -0.591 1.899 -0.873", "O 0.625 1.279 1.675", "N -0.298 -0.651 0.162", "Si -0.706 -1.479 -1.315", "Si -0.677 -1.384 1.695", "H 2.804 0.683 -0.176", "H 2.095 1.005 -1.660", "H -1.601 1.843 -0.770", "H -0.300 2.818 -1.198", "H 1.101 2.090 1.905", "H -0.417 -2.929 -1.187", "H 0.102 -0.922 -2.426", "H -2.144 -1.333 -1.663", "H 0.535 -1.674 2.501", "H -1.361 -2.672 1.405", "H -1.596 -0.552 2.509"], "the reactants' complex": ["N 1.456 -1.168 0.547", "Si 0.610 0.296 0.208", "N 0.101 0.877 1.752", "O -0.715 0.097 -0.734", "N 1.580 1.366 -0.755", "Si 3.106 1.948 -0.155", "Si 1.045 1.874 -2.333", "F -2.471 -1.637 -0.007", "O -4.871 -1.492 -1.020", "O -1.956 -1.030 2.557", "O -0.407 -3.346 -0.048", "H 1.646 -1.403 1.520", "H 2.262 -1.410 -0.029", "H 0.805 0.947 2.487", "H -0.467 1.725 1.758", "H -1.419 -0.562 -0.461", "H 3.157 3.433 -0.170", "H 4.243 1.450 -0.971", "H 3.276 1.475 1.240", "H 2.121 2.743 -2.882", "H -0.207 2.668 -2.286", "H 0.853 0.735 -3.263", "H -5.362 -0.881 -0.452", "H -3.962 -1.536 -0.617", "H -1.237 -0.380 2.382", "H -2.227 -1.308 1.649", "H -1.239 -2.816 -0.057", "H 0.278 -2.664 0.140"], "saddle 1": ["N 1.550 -0.066 -0.577", "Si -0.186 0.098 -0.481", "N -0.941 -0.601 0.896", "O -1.000 0.193 -1.940", "N -0.323 1.828 -0.043", "Si 0.018 2.306 1.583", "Si -0.764 2.983 -1.253", "F -0.043 -2.023 -1.105", "O 2.588 -1.118 1.766", "O 1.301 -3.432 0.705", "O -2.410 -3.128 -1.316", "H 2.039 0.804 -0.790", "H 1.777 -2.719 1.181", "H -1.068 -1.606 0.958", "H -1.717 -0.106 1.330", "H -0.975 -0.646 -2.422", "H 0.358 3.752 1.625", "H -1.135 2.109 2.506", "H 1.163 1.549 2.146", "H -0.615 4.347 -0.680", "H 0.105 2.910 -2.457", "H -2.174 2.864 -1.708", "H 2.108 -0.730 2.513", "H 2.204 -0.663 0.957", "H 0.791 -2.942 0.014", "H 1.893 -0.805 -1.188", "H -3.029 -2.454 -0.998", "H -1.515 -2.705 -1.224"], "intermediate 1": ["N 0.439 -1.501 -0.571", "Si 0.340 0.129 0.092", "N -0.801 0.555 1.364", "O 1.635 -0.268 1.215", "N 1.233 1.435 -0.722", "Si 0.374 2.585 -1.688", "Si 2.956 1.463 -0.571", "F -1.027 0.420 -1.069", "O -0.903 -3.499 0.786", "O -3.429 -0.823 -0.703", "O -2.566 -1.567 1.891", "H -0.411 -2.760 0.307", "H 0.090 -1.606 -1.523", "H -1.916 -0.818 1.766", "H -2.592 -0.357 -0.914", "H -1.529 1.221 1.111", "H -0.823 3.134 -1.001", "H -0.037 2.098 -3.032", "H 1.277 3.745 -1.936", "H 3.590 0.159 -0.891", "H 3.454 1.905 0.760", "H 3.489 2.443 -1.559", "H -0.253 -3.874 1.399", "H 1.772 0.380 1.919", "H 1.364 -1.923 -0.511", "H -0.406 0.821 2.265", "H -2.048 -2.353 1.605", "H -3.271 -1.144 0.212"], "saddle 2": ["N -1.292 1.360 -0.170", "Si -0.374 0.900 1.223", "N 1.060 1.710 1.662", "O -0.481 -0.696 1.625", "N 1.199 -0.082 -0.740", "Si 2.324 1.046 -1.308", "Si 0.385 -1.175 -1.747", "F -1.400 1.532 2.356", "O -2.863 -2.089 1.244", "O 2.021 -1.734 1.212", "O -3.423 -0.327 -0.867", "H -1.814 2.229 -0.041", "H -0.772 1.415 -1.043", "H -1.998 -1.674 1.452", "H 1.085 2.164 2.573", "H 0.366 -1.202 1.568", "H 3.367 1.347 -0.279", "H 1.741 2.376 -1.678", "H 3.078 0.604 -2.528", "H -0.726 -0.583 -2.561", "H -0.242 -2.277 -0.964", "H 1.271 -1.842 -2.757", "H -3.168 -1.559 0.473", "H 1.981 1.385 1.389", "H 1.865 -1.088 0.439", "H 2.632 -1.278 1.809", "H -3.173 -0.718 -1.718", "H -2.650 0.258 -0.624"], "the products' complex": ["N -1.612 2.281 -0.201", "Si -2.092 0.699 0.259", "N -1.945 0.646 1.981", "O -1.383 -0.570 -0.384", "N 1.488 -0.300 -0.388", "Si 1.971 1.130 -1.233", "Si 2.383 -1.766 -0.181", "F -3.678 0.688 -0.186", "O -0.891 -2.659 1.162", "O 0.903 0.663 2.416", "O -1.082 -0.811 -2.999", "H -0.679 2.600 0.050", "H -1.853 2.618 -1.132", "H -2.127 -0.250 2.434", "H -2.392 1.390 2.517", "H 0.452 -0.427 -0.365", "H 1.331 1.234 -2.573", "H 1.601 2.354 -0.476", "H 3.444 1.101 -1.407", "H 1.899 -2.855 -1.071", "H 2.297 -2.261 1.217", "H 3.806 -1.488 -0.498", "H -0.320 -2.319 1.865", "H -1.082 -1.862 0.583", "H 1.222 0.355 1.543", "H -0.080 0.697 2.306", "H -1.200 -0.702 -2.008", "H -0.382 -0.185 -3.232"]}, "run_times": ["search by a learned potential (OrbMol-v2) plus a model of solvation (28 atoms): 822 s on 32 vCPUs (AMD EPYC).", "convergence of saddles, with the descents to their ends, by B3LYP-D4 in C-PCM water, in PySCF, 13 runs (28 atoms): 272 to 1,547 s each on 8 vCPUs (AMD EPYC, Intel Xeon).", "relaxation of the lowest candidates by B3LYP-D4 in C-PCM water, in PySCF, 5 runs (18 to 28 atoms): 67 to 486 s each on 8 vCPUs (AMD EPYC).", "vibrations by B3LYP-D4 in C-PCM water, in PySCF, 5 runs (28 atoms): 446 to 645 s each on 32 vCPUs (AMD EPYC, Intel Xeon).", "search by a learned potential (OrbMol-v2) plus a model of solvation, 2 runs (10 to 18 atoms): 113 to 170 s each on 16 vCPUs (AMD EPYC, Intel Xeon).", "vibrations by B3LYP-D4 in C-PCM water, in PySCF (18 atoms): 368 s on 16 vCPUs (AMD EPYC).", "relaxation of the lowest candidates by B3LYP-D4 in C-PCM water, in PySCF, 4 runs (2 to 10 atoms): 12 to 149 s each on 4 vCPUs (AMD EPYC, Intel Xeon).", "vibrations by B3LYP-D4 in C-PCM water, in PySCF, 4 runs (2 to 10 atoms): 7 to 106 s each on 4 vCPUs (AMD EPYC, Intel Xeon).", "search by a learned potential (OrbMol-v2) plus a model of solvation, 3 runs (2 to 10 atoms): 11 to 133 s each on 4 vCPUs (AMD EPYC).", "def2-TZVPD single points in PySCF, in four functionals in SMD water, and in ωB97M-V also in C-PCM and a vacuum, 10 runs (2 to 28 atoms): 11 to 1,092 s each on 4 vCPUs (AMD EPYC, Intel Xeon)."]}